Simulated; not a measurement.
{"formula": "KI", "space_group": "Fm-3m", "property": "the elastic constants, and the bulk, shear and Young's moduli, in a hybrid", "method": {"name": "small strains in a hybrid, starting from the crystal as relaxed in PBE0", "program": "dft", "run_in": "PBE0", "as_run": ["The DFT code strained the relaxed crystal in PBE0. Its stresses are corrected for a coarse k-mesh by runs of r²SCAN."], "in_general": "The crystal is strained slightly along each independent direction, in the hybrid that relaxed it and its own magnetic order. Each cell's atoms are relaxed on a coarse k-mesh, and r²SCAN's change of stress on a fine one corrects for that, except in a magnetic or correlated insulator, or where a strain nearly closes r²SCAN's gap. The moduli are Hill's means at 0 K. The DFT code relaxes the crystal and each strained cell's atoms, and gives the stresses. Our own scripts combine them and fit the constants."}, "notes": ["The DFT code strained the relaxed crystal in PBE0. Its stresses are corrected for a coarse k-mesh by runs of r²SCAN."], "values": {"bulk_modulus_in_GPa": 11, "shear_modulus_in_GPa": 6, "Young's_modulus_in_GPa": 15}, "structure": {"cell": {"a": 7.147}, "sites": [["K", "4a", 0, 0, 0], ["I", "4b", 0.5, 0.5, 0.5]], "relaxed_in": "PBE0", "starting_structure": "a measured one from the Crystallography Open Database"}, "notes_on_the_results": {"notes": ["Elastic constants in GPa (atoms relaxed under strains of about 1%): C₁₁ = 25.5, C₁₂ = 3.7, C₄₄ = 3.9.", "A polycrystal, by Hill's mean: bulk modulus 11.0 GPa, shear modulus 6.0 GPa, Young's modulus 15.2 GPa, Poisson's ratio 0.27.", "Held at the hybrid's lattice and not its own, and with its atoms relaxed, r²SCAN gives a bulk modulus of 11.1 GPa and a shear modulus of 6.3 GPa."]}, "run_times": {"this_calculation": ["r²SCAN relaxation in a fixed cell for the elastic constants, 3 runs (2 atoms, 6×6×6 k-mesh, 1 step): 3 s each on 4 vCPUs, summing to 9 s.", "PBE0 relaxation in a fixed cell for the elastic constants, 2 runs (2 atoms, 3×3×3 k-mesh, 1 step): 3 to 4 s each on 16 vCPUs.", "r²SCAN single point for the elastic constants, 4 runs (2 atoms): from 1 s (3×3×3 k-mesh) to 2 s (6×6×6 k-mesh) on 4 vCPUs, summing to 6 s.", "Together these used 2.9 vCPU-minutes."]}}